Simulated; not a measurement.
{"title": "A matched pair for the selective deposition of Ru: Ru(chd)(CO)₃, with aniline as the inhibitor, on Ru(0001) and on SiOCH", "precursor": "Ru(chd)(CO)₃ [tricarbonyl(1,3-cyclohexadiene)ruthenium]", "inhibitor": "aniline", "co-reactant": "H₂ [hydrogen]", "series": ["Selective deposition: each precursor, after aniline, on two surfaces. The first is bare Ru(0001), and the second is methylated amorphous SiO₂ (a model of SiOCH), with 2.8 Si–CH₃ and 1.4 OH per nm²", "Selective deposition: Ru(chd)(CO)₃ [tricarbonyl(1,3-cyclohexadiene)ruthenium], after each inhibitor, on two surfaces. The first is bare Ru(0001), and the second is methylated amorphous SiO₂ (a model of SiOCH), with 2.8 Si–CH₃ and 1.4 OH per nm²"], "method": "Plane-wave PAW DFT, on periodic slabs. Learned potentials quenched any glass and proposed the poses and paths, and r²SCAN+rVV10 refined the lowest, so it gives the structures, bond lengths and charges. The other functionals' energies are single points on those structures, with hybrids only where the slab has a gap. A lower pose or path may exist, and only a few sorts of first reaction were searched. On a layer those were up to three sorts at what is left of the surface, and one attack on the inhibitor.", "known_errors": "Such calculations failed our test of whether they predict a measured selectivity. A kinetic rule, which we fixed beforehand, turned their energies into a call of growth on one surface, on the other, or with no selectivity. It was right for 22 of 50 published cases (44%), where always saying “no selectivity” is right for 25. Of the 25 selective cases it got 6 and had 3 backwards, and it called 9 of the other 25 selective. Where all the functionals agreed it was right for 19 of 38. On 24 further cases it got 11, as does that same guess. This tests the slabs, the energies and that rule together, and says nothing of any one energy's accuracy. The simpler comparisons of rates that are given here weren't tested themselves, and neither they nor the methods' agreement should be read as a forecast of whether or where a film grows. Each surface is one small, ideal patch, which is taken to stay as it is. A rate is that of the most reactive site that was found, however scarce, so a face with few such sites can seem as reactive as one with many. Steps, grain boundaries, dirt, later reactions, the precursor's decomposition in the gas and the growth of nuclei are left out, so a ratio of first steps' rates isn't a film's selectivity. This method's transition states missed our check against measurements: r²SCAN+rVV10 put 18 of 19, mostly of small molecules on silicon and metals, lower against the gas than experiments do, and was off by 0.38 eV on average (76% of their mean size, or 3.7 decades in a rate at 250 °C), and rev-vdW-DF2 by 0.30 eV (59%). A second check judged r²SCAN+rVV10's mean errors by pass marks that we fixed beforehand. Its measurements are mostly of small molecules, and its desorptions mostly of weakly bound ones, near 200 K. The 55 free-energy barriers to desorption from metals were 22% off, mostly too high, which passes, but is no better than guessing one value for all (rev-vdW-DF2 was 30% off, mostly too low, and misses). Without Au and Ag r²SCAN+rVV10's error is 32%, which would miss. The 31 on bare oxides and graphite were 18% off, which passes (rev-vdW-DF2 was 29% off, and misses). The 20 prefactors of desorption were 1.5 decades off, mostly too high, which only just passes, but is no better than guessing one value for all. The 16 free-energy barriers to a first reaction on metals were 26% off, mostly too low, which misses (rev-vdW-DF2 was 26% off, mostly too low, and misses). The 14 free-energy barriers to a layer's decomposition on metals were 51% off, mostly too high, which misses, and is no better than guessing one value for all (rev-vdW-DF2 was 50% off, and misses). The worst was four times too high, in a perfect layer that left its fragments no free site, and 3 more layers gave no value. The 10 chances that a precursor reacts at a collision were 4.2 decades off, too high in 8, which misses, and is no better than guessing one value for all (rev-vdW-DF2 was 4.0 decades off, too high in 8, and misses). About half of those references are our estimates from the dose that saturates a face, whereas the calculation is for its best site. The 12 chances that H₂ or CH₄ reacts at a collision with a metal were 1.6 decades off, too high in 12, which passes (rev-vdW-DF2 was 1.0 decades off, too high in 10, and passes). The 43 full layers' densities were 27% off, which misses. On metals the outcome was right for 42 of 43 molecules that react on heating, and 18 of 27 that leave whole, which misses. Another 5 of its slowest cases hadn't ended. No rate was checked for a precursor of Mo, Ru or Hf, on a native oxide, or for any precursor on a layer. The SiOCH slab may not be in its lowest form. ", "definitions": "Energies are electronic ones, in eV, with no zero-point term. A binding energy, a top and a reaction energy count from the surface and the molecule apart, and are negative where they lie lower. A reaction's top is its highest saddle, or what stands in for one, and its products may lie higher still. Its barrier is that top above the whole molecule's bound state, as it's given. No barrier was searched between that state and the gas or a path's start, so the desorption barrier is taken as the binding's size. A reaction's values are those of the site where its path was followed, and its product may lie lower at another. A table of the fastest reaction's rates takes each method's own fastest at each temperature. But on a layer each reaction's way in from the gas was followed too, and gives the top where it's the harder step. A layer's loss counts from the intact layer, with any co-reactant apart. It's that of one of the better-held molecules, so a weaker one may go sooner, and the last ones later. A method that has no value for it is given r²SCAN+rVV10's in the fates. Those and the uptakes are a freshly dosed layer's, before any co-reactant. A star marks what is bound to the surface, and ·H a molecule or ligand that has taken up a hydrogen.", "rates": {"about": "Rates are by transition-state theory, from each named method's energies on r²SCAN+rVV10's structures, with a value for each temperature. The spread is the range of the methods' logarithms. rev-vdW-DF2 and optB88-vdW are close kin, so their agreement shows little. Gases are ideal, with their translation, rigid rotation, symmetry number and spin. Calculated vibrations are r²SCAN+rVV10's harmonic ones, of the whole molecule and of the surface's light atoms that it engages. A small imaginary one counts as real, and any under 50 cm⁻¹ is raised to that. Estimated vibrations come from a rule of ours, which turns a gas's rigid motions into soft vibrations and is fitted to calculated ones, so their prefactors are only typical ones. On 919 calculated states, most of them outside that fit, it misses the free energy's thermal part by 12% on average (about 13-fold in a rate at 280 °C), and by far more with bulky ligands, so it's shifted to match a like calculated state where there is one. For a bulky precursor that is bonded or reacting on an insulator's layer, that shift instead comes from fits of ours to how tightly its structure is held, made on about 4,000 calculated states. With each face left out in turn, they miss those states' thermal part by 5% on average (about threefold in a rate at 250 °C). They're less sure in the most crowded states, and at a top that is no saddle. On a conductor's layer the same fits are used, and are less sure, since they were made on insulators. They're corrected there by half of their mean miss on the clean face, for that precursor or else for others. Every site is taken to cover 0.2 nm², to match the calculated one, to ignore its neighbours and to trap each molecule that strikes it while it's empty. Desorption follows from that by detailed balance. “At once” marks a constant over kT/h, about 10¹³ s⁻¹, where this theory fails and no spread is given. A reaction's rate is how fast an unreacted site is converted for good, if that were its only reaction. A product can fall back until its by-product leaves, or until a further step uses it up, which is assumed to take a second. Only the time that a site spends unreacted is counted, so a rate can exceed that step's. A reaction with no barrier, whose product lies below the bound molecule, is taken straight from the gas, with no wait as that molecule, so its rate is an upper limit. A layer's group that leaves as a molecule counts as lost only once it's in the gas. An H atom that splits off an arriving molecule on a metal is assumed not to return. The rate includes the wait for a molecule, so it can't exceed the collisions, and methods that all reach that limit may still differ on the barrier. Tunnelling, other conformers and a weakly bound molecule's free gliding are left out, so the spread isn't the whole error. These are single steps on an ideal face, and not rates of growth.", "celsius": [150, 250, 350], "pressures_Pa": {"precursor": 10, "inhibitor": 100, "co-reactant": 100}}, "surfaces": {"Ru(0001)": {"is": "bare Ru(0001)", "work_function_eV": {"r²SCAN+rVV10": 5.15}}, "SiOCH": {"is": "methylated amorphous SiO₂ (a model of SiOCH), with 2.8 Si–CH₃ and 1.4 OH per nm²", "note": "This is one patch of 1.5 nm² of one glass, whose sites differ from each other and from other patches'. It has strained small rings, and hollows about 5 Å deep. Its methyls are all on top, where a real low-k film also has them inside, and often pores.", "slab's_band_edges_from_the_vacuum_eV": {"r²SCAN+rVV10": {"highest_filled": -7.73, "lowest_empty": -1.43}, "HSE06-D3(BJ)": {"highest_filled": -8.57, "lowest_empty": -1.24}}}}, "precursor_on_the_clean_surfaces": {"Ru(0001)": {"cell": "1.01 nm², 64 atoms before the gas, 3×3 k-points and 540 eV", "whole_molecule": {"held_by": "9 bonds between its C and the face's Ru, 3 bonds between its O and the face's Ru and 3 bonds between its Ru and the face's Ru", "shortest_distances_Å": {"its C to the face's Ru": 2.13, "its O to the face's Ru": 2.13, "its Ru to the face's Ru": 2.76}, "its_most_stretched_bond": "C–O, by 9%", "bader_charge_of_the_bound_molecule_e": -1.49, "binding_energy_eV": {"r²SCAN+rVV10": -4.23, "rev-vdW-DF2": -3.58, "optB88-vdW": -3.28, "spread": "0.95 eV (22%)"}, "vibrations": "calculated", "desorption": {"log10_prefactor_per_second_at_250_C": 20.9, "log10_rate_constant_per_second": {"r²SCAN+rVV10": [-29.4, -19.8, -13.3], "rev-vdW-DF2": [-21.7, -13.5, -8.0], "optB88-vdW": [-18.2, -10.7, -5.6], "spread": [11.2, 9.1, 7.7]}}}, "fastest_reaction_by_r²SCAN+rVV10_at_250_C": {"equation": "Ru(chd)(CO)₃ → Ru(chd)(CO)₂* + CO*", "doubts": ["Some of these results are doubtful; see the notes after them."], "sort": "scission of its Ru–CO bond", "lengths_at_its_top_Å": {"Ru–C, parting": 2.95}, "bader_charge_of_the_gas's_atoms_at_its_end_e": -1.12, "reaction_energy_eV": {"r²SCAN+rVV10": -4.79, "rev-vdW-DF2": -4.15, "optB88-vdW": -3.99, "spread": "0.80 eV (17%)"}, "vibrations": "calculated", "log10_prefactor_per_second_at_250_C": 13.0, "notes_on_the_results": {"doubts": ["Its reaction energy is that of a lower form of the product, to which no way was calculated."]}}, "other_reactions": [{"equation": "Ru(chd)(CO)₃ → C₉H₇O₃Ru* + H*, by C–H scission", "doubts": ["Some of these results are doubtful; see the notes after them."], "r²SCAN+rVV10": {"reaction_energy_eV": -3.67}, "notes_on_the_results": {"doubts": ["Another proposed path, which might be lower, came to nothing in DFT."]}}]}, "SiOCH": {"cell": "1.45 nm², 109 atoms before the gas, 1×1 k-points and 540 eV", "whole_molecule": {"held_by": "1 hydrogen bond between its O and the face's H", "shortest_distances_Å": {"its O to the face's H": 2.04}, "bader_charge_of_the_bound_molecule_e": 0.01, "binding_energy_eV": {"r²SCAN+rVV10": -0.68, "rev-vdW-DF2": -0.6, "optB88-vdW": -0.85, "HSE06-D3(BJ)": -0.74, "ωB97M-V": -0.7, "spread": "0.25 eV (37%)"}, "vibrations": "calculated", "desorption": {"log10_prefactor_per_second_at_250_C": 18.3, "log10_rate_constant_per_second": {"r²SCAN+rVV10": [11.5, 12.8, "at once"], "rev-vdW-DF2": [12.5, "at once", "at once"], "optB88-vdW": [9.5, 11.2, 12.3], "HSE06-D3(BJ)": [10.8, 12.2, "at once"], "ωB97M-V": [11.3, 12.7, "at once"], "spread": [3.0, null, null]}}}, "fastest_reaction_by_r²SCAN+rVV10_at_250_C": {"equation": "Ru(chd)(CO)₃ → Ru(chd)(CO)₂* + CO", "sort": "loss of its CO to the gas", "lengths_at_its_top_Å": {"Ru–C, parting": 2.53, "Ru–O, forming": 2.67}, "reaction_energy_with_the_by_product_in_the_gas_eV": {"r²SCAN+rVV10": 1.0, "rev-vdW-DF2": 1.07, "optB88-vdW": 0.81, "HSE06-D3(BJ)": 0.91, "ωB97M-V": 0.68, "spread": "0.39 eV (39%)"}, "desorption_barrier_of_the_by_product_eV": {"r²SCAN+rVV10": 0.33, "rev-vdW-DF2": 0.33, "optB88-vdW": 0.4, "HSE06-D3(BJ)": 0.37, "ωB97M-V": 0.32, "spread": "0.08 eV (24%)"}, "vibrations": "calculated and estimated", "log10_prefactor_per_second_at_250_C": 12.9}, "other_reactions": [{"equation": "O–H* + Ru(chd)(CO)₃ → O–Ru(CO)₃(chd·H)*", "r²SCAN+rVV10": {"reaction_energy_eV": -0.48}, "notes_on_the_results": {"doubts": ["At 250 °C its product mostly falls back."]}}]}}, "inhibitor_on_the_clean_surfaces": {"Ru(0001)": {"cell": "1.01 nm², 64 atoms before the gas, 3×3 k-points and 510 eV", "whole_molecule": {"held_by": "3 bonds between its C and the face's Ru and 1 bond between its N and the face's Ru", "shortest_distances_Å": {"its C to the face's Ru": 2.15, "its N to the face's Ru": 2.21}, "its_most_stretched_bond": "C–C, by 4%", "bader_charge_of_the_bound_molecule_e": -0.29, "binding_energy_eV": {"r²SCAN+rVV10": -3.48, "rev-vdW-DF2": -3.03, "optB88-vdW": -2.75, "spread": "0.73 eV (21%)"}, "vibrations": "calculated", "desorption": {"log10_prefactor_per_second_at_250_C": 19.0, "log10_rate_constant_per_second": {"r²SCAN+rVV10": [-22.2, -14.3, -8.9], "rev-vdW-DF2": [-16.8, -10.0, -5.3], "optB88-vdW": [-13.5, -7.2, -3.0], "spread": [8.7, 7.1, 5.9]}}}, "fastest_reaction_by_r²SCAN+rVV10_at_250_C": {"equation": "aniline → NHPh* + H*, by N–H scission", "doubts": ["Some of these results are doubtful; see the notes after them."], "sort": "scission of its N–H bond", "lengths_at_its_top_Å": {"N–H, parting": 1.45}, "bader_charge_of_the_gas's_atoms_at_its_end_e": -1.01, "vibrations": "calculated and estimated", "log10_prefactor_per_second_at_250_C": 13.3, "notes_on_the_results": {"doubts": ["By r²SCAN+rVV10 at 250 °C its H could return within a second, so its rate holds only if that H is carried off.", "Its reaction energy is that of a lower form of the product, to which no way was calculated."]}}, "other_reactions": [{"equation": "aniline → C₆H₆N* + H*, by C–H scission"}]}, "SiOCH": {"cell": "1.45 nm², 109 atoms before the gas, 1×1 k-points and 540 eV", "whole_molecule": {"held_by": "1 hydrogen bond between its N and the face's H and 1 hydrogen bond between its H and the face's O", "shortest_distances_Å": {"its N to the face's H": 1.87, "its H to the face's O": 2.24}, "bader_charge_of_the_bound_molecule_e": 0.06, "binding_energy_eV": {"r²SCAN+rVV10": -0.93, "rev-vdW-DF2": -0.91, "optB88-vdW": -1.13, "HSE06-D3(BJ)": -1.05, "ωB97M-V": -0.98, "spread": "0.22 eV (24%)"}, "vibrations": "calculated", "desorption": {"log10_prefactor_per_second_at_250_C": 17.6, "log10_rate_constant_per_second": {"r²SCAN+rVV10": [7.8, 9.7, 10.9], "rev-vdW-DF2": [8.1, 9.9, 11.1], "optB88-vdW": [5.4, 7.8, 9.3], "HSE06-D3(BJ)": [6.3, 8.5, 9.9], "ωB97M-V": [7.2, 9.2, 10.5], "spread": [2.7, 2.1, 1.8]}}}, "fastest_reaction_by_r²SCAN+rVV10_at_250_C": {"equation": "aniline → NHPh* + H*, by N–H scission, opening one of the face's Si–O bonds", "doubts": ["Some of these results are doubtful; see the notes after them."], "sort": "scission of its N–H bond", "lengths_at_its_top_Å": {"N–H, parting": 1.48, "O–Si, parting": 1.95, "H–O, forming": 1.08, "N–Si, forming": 1.84}, "bader_charge_of_the_gas's_atoms_at_its_end_e": -0.11, "vibrations": "calculated", "log10_prefactor_per_second_at_250_C": 12.2, "notes_on_the_results": {"doubts": ["By r²SCAN+rVV10 at 250 °C its product mostly falls back, so its rate rests on the assumed further step, and would be higher if that is quicker."]}}, "other_reactions": [{"equation": "OH* + aniline → NHPh* + H₂O", "r²SCAN+rVV10": {"reaction_energy_with_the_by_product_in_the_gas_eV": 0.24}}]}}, "inhibitor_layers": {"Ru(0001)": {"form": "a layer of C₆H₆N from aniline, held by N–Ru and C–Ru bonds (aniline → C₆H₆N* + ½ H₂)", "molecules_in_the_cell": 3, "molecules_per_nm2": 1.9, "height_Å": 2.6, "bonds_to_the_face": {"N–Ru": {"for_each_molecule": 1.0, "mean_Å": 2.14}, "C–Ru": {"for_each_molecule": 4.7, "mean_Å": 2.28}}, "share_of_the_face_hidden_from_above": 0.74, "widest_opening_from_above_Å": 3.6, "widest_opening_with_one_missing_Å": 6.8, "energy_of_adding_the_first_eV": {"r²SCAN+rVV10": -2.85, "rev-vdW-DF2": -2.47, "optB88-vdW": -2.26, "spread": "0.59 eV (21%)"}, "loss_by_H₂": {"equation": "C₆H₆N* + H₂ → aniline + H*", "doubts": ["Some of these results are doubtful; see the notes after them."], "note": "In r²SCAN+rVV10 its top is crossed far faster than this, and the rate is set by the escape of what leaves.", "reaction_energy_with_the_by_product_adsorbed_eV": {"rev-vdW-DF2": -0.86, "optB88-vdW": -0.77}, "reaction_energy_with_the_by_product_in_the_gas_eV": {"r²SCAN+rVV10": 1.84, "rev-vdW-DF2": 1.58, "optB88-vdW": 1.45, "spread": "0.39 eV (21%)"}, "vibrations": "calculated", "log10_rate_per_molecule_per_second": {"r²SCAN+rVV10": [-14.5, -9.3, -6.3], "rev-vdW-DF2": [-10.7, -6.8, -4.2], "optB88-vdW": [-9.2, -5.6, -3.2], "spread": [5.3, 3.7, 3.1]}, "notes_on_the_results": {"doubts": ["The layer is crowded, in that its weakest molecule gains 0.5 eV less than a lone one in r²SCAN+rVV10. Any one molecule's loss can relieve that, so a fast loss may only thin the layer."]}}}, "SiOCH": {"form": "a layer of C₆H₆N and H from aniline, held by N–Si bonds, in which each molecule has opened one of the face's own bonds (aniline → C₆H₆N* + H*)", "doubts": ["Some of these results are doubtful; see the notes after them."], "height_Å": 5.3, "bonds_to_the_face": {"N–Si": {"for_each_molecule": 1.0, "mean_Å": 1.73}}, "hydrogen_bonds": {"the face's O–H to its N": {"for_each_molecule": 0.2, "mean_Å": 1.81}}, "share_of_the_face_hidden_from_above": 0.88, "widest_opening_from_above_Å": 2.2, "widest_opening_with_one_missing_Å": 3.1, "face's_protons_left_in_the_cell": {"O–H": 8}, "energy_of_adding_the_first_eV": {"r²SCAN+rVV10": -0.95, "rev-vdW-DF2": -0.88, "optB88-vdW": -1.04, "HSE06-D3(BJ)": -1.04, "ωB97M-V": -0.98, "spread": "0.16 eV (17%)"}, "notes_on_the_results": {"doubts": ["By r²SCAN+rVV10 this form wouldn't be taken up in 100 s at 100 Pa and then stay for a second, between 100 and 300 °C, so the layer may not form.", "Its first molecule's energy is -0.95 eV in r²SCAN+rVV10, where the separate calculation of its reactions on the clean face gave -0.54, at another site or in another pose or cell.", "The layer with a hole lies 0.5 eV above the best packing of as many molecules, and one of its face's atoms is 3.3 Å from its place on the clean face. So the hole may be more reactive than a site that was never filled."]}}}, "precursor_on_a_full_layer": {"Ru(0001)": {"cell": "1.57 nm², with 139 atoms in the slab and its layer, 2×2 k-points and a cutoff of 540 eV", "not_searched": ["No further reaction was searched, since in the learned potential the precursor reacts freely with the face itself."], "whole_molecule": {"held_by": "no bond or hydrogen bond, going by distances", "shortest_distances_Å": {"its H to the face's Ru": 2.45}, "height_of_its_Ru_above_the_undisturbed_layer's_highest_heavy_atom_Å": 2.9, "bader_charge_of_the_bound_molecule_e": -0.08, "binding_energy_eV": {"r²SCAN+rVV10": -0.92, "rev-vdW-DF2": -0.74, "optB88-vdW": -0.96, "spread": "0.22 eV (24%)"}, "vibrations": "estimated", "desorption": {"log10_prefactor_per_second_at_250_C": 18.1, "log10_rate_constant_per_second": {"r²SCAN+rVV10": [8.4, 10.3, 11.5], "rev-vdW-DF2": [10.6, 12.1, 13.0], "optB88-vdW": [7.9, 9.9, 11.2], "spread": [2.7, 2.2, 1.8]}}}, "other_reactions": [{"equation": "Ru(chd)(CO)₃ → its products* (Ru–C parted)", "doubts": ["Some of these results are doubtful; see the notes after them."], "r²SCAN+rVV10": {"reaction_energy_eV": -3.8}, "notes_on_the_results": {"doubts": ["No barrier was found.", "That nothing hinders its way from the gas is the learned potential's finding alone."]}}]}, "SiOCH": "It wasn't calculated, since this layer isn't shown to stay at any of these temperatures, by any of the methods."}, "precursor_on_a_layer_with_one_molecule_missing": {"Ru(0001)": {"cell": "1.57 nm², with 126 atoms in the slab and its layer, 2×2 k-points and a cutoff of 540 eV", "not_searched": ["No further reaction was searched, since in the learned potential the precursor reacts freely with the face itself."], "whole_molecule": {"held_by": "bonding of its C to the face's Ru, bonding of its Ru to the face's Ru, bonding of its O to the face's Ru and hydrogen bonding of its O to an inhibitor's H", "shortest_distances_Å": {"its Ru to the face's Ru": 2.64, "its C to the face's Ru": 2.01}, "height_of_its_Ru_above_the_undisturbed_layer's_highest_heavy_atom_Å": 0.1, "bader_charge_of_the_bound_molecule_e": -1.7, "binding_energy_eV": {"r²SCAN+rVV10": -4.49, "rev-vdW-DF2": -3.84, "optB88-vdW": -3.6, "spread": "0.89 eV (20%)"}, "vibrations": "estimated", "desorption": {"log10_prefactor_per_second_at_250_C": 20.8, "log10_rate_constant_per_second": {"r²SCAN+rVV10": [-31.8, -21.7, -14.9], "rev-vdW-DF2": [-24.1, -15.5, -9.7], "optB88-vdW": [-21.2, -13.2, -7.8], "spread": [10.6, 8.5, 7.1]}}}, "fastest_reaction_by_r²SCAN+rVV10_at_250_C": {"equation": "Ru(chd)(CO)₃ → Ru(chd)(CO)₂* + CO*", "sort": "scission of its Ru–CO bond", "lengths_at_its_top_Å": {"Ru–C, parting": 2.65}, "reaction_energy_eV": {"r²SCAN+rVV10": -4.88, "rev-vdW-DF2": -4.27, "optB88-vdW": -4.07, "spread": "0.81 eV (17%)"}, "vibrations": "estimated", "log10_prefactor_per_second_at_250_C": 12.9}}, "SiOCH": "It wasn't calculated, since this layer isn't shown to stay at any of these temperatures, by any of the methods."}, "comparison": {"about": "These are calculated steps on ideal slabs, and no forecast of whether or where a film grows, even where the methods agree. A rule that we built on such steps called 22 of 50 published cases of selective deposition rightly (44%), where always saying “no selectivity” gets 25. What follows comes from the same states as the rates above. The precursor's uptake is how often an empty site gains it for at least a second. Where the bound molecule stays that long, every collision is assumed to count, less any that a calculated saddle before that state turns back. Otherwise it's the collisions times the chance of its likeliest reaction that leaves its central atom there. It has a range where a product can fall back or carry that atom off, or where the whole molecule, if it ignored its neighbours, would fill most sites but leaves within a second, as the further step that uses that state up takes a second or no time. Where r²SCAN+rVV10 has a by-product leave within that second, its calculated exit is the further step, and gives no range. By our own criterion the inhibitor stays where a lone molecule takes the layer's form within 100 s at 100 Pa, and then can't return to the gas within a second. A form that loses an H to a metal, or an acidic one to a bare metallic nitride's N or a metal's adsorbed O (whose hop to the metal is assumed), stays instead unless it's over 0.2 eV uphill in free energy, with that H adsorbed or gone as H₂ at 0.1 Pa, and always where we lack the H's energy. The layer is then taken to be complete, unless heat removes one of its molecules, or takes one over the top of a scission on a metal (other than a β hydrogen's), within a second, which may only thin it, and the precursor then has no rate. Nor has it where a form that wouldn't last crosses such a top, or loses one of two fragments other than H, sooner than it returns to the gas. Otherwise, where no form stays the surface is taken to be clean, though a few molecules may still break there, and where only another form does, whose layer wasn't calculated, the precursor has no rate. A layer is full by our own cut-off on what a further molecule gains, and a missing molecule's site is as it was before the inhibitor came. Further bonds, cross-links and reactions of a molecule's leftover ligands are left out, and only a few sorts of loss were searched. A form that has given off a by-product is assumed not to return, though on a hydroxylated oxide it might, by taking a neighbouring OH's proton.", "the_inhibitor's_fate": {"Ru(0001)": {"note": "These leave out its decomposition, which has no calculated rate.", "r²SCAN+rVV10": ["stays unless it decomposes", "stays unless it decomposes", "stays unless it decomposes"], "rev-vdW-DF2": ["stays unless it decomposes", "stays unless it decomposes", "stays unless it decomposes"], "optB88-vdW": ["stays unless it decomposes", "stays unless it decomposes", "stays unless it decomposes"]}, "SiOCH": {"r²SCAN+rVV10": ["doesn't stay by the paths that were found", "doesn't stay by the paths that were found", "doesn't stay"], "rev-vdW-DF2": ["doesn't stay by the paths that were found", "doesn't stay by the paths that were found", "doesn't stay"], "optB88-vdW": ["doesn't stay by the paths that were found", "doesn't stay by the paths that were found", "doesn't stay"], "HSE06-D3(BJ)": ["doesn't stay by the paths that were found", "doesn't stay by the paths that were found", "doesn't stay"], "ωB97M-V": ["doesn't stay by the paths that were found", "doesn't stay by the paths that were found", "doesn't stay"]}}, "log10_of_the_precursor's_uptake_on_Ru(0001)_over_that_on_SiOCH": {"without the inhibitor": {"r²SCAN+rVV10": ["14.6 to 15.6", "13.1 to 15.1", "12.0 to 13.5"], "rev-vdW-DF2": ["15.1 to 17.6", "13.5 to 15.3", "12.4 to 13.7"], "optB88-vdW": ["11.7 to 13.3", "10.7 to 12.6", "10.0 to 11.4"], "spread": [4.3, 2.8, 2.4]}}, "at_250_C": {"the inhibitor": "By r²SCAN+rVV10, on Ru(0001) the inhibitor stays unless it decomposes, and on SiOCH it doesn't stay by the paths that were found. On Ru(0001) one more molecule would still lower the free energy, by about 0.2 eV, so a real layer may be denser, and may block better. On Ru(0001) no rate is given for the layer's loss by heat. The film's own surface is like Ru(0001), so in this model further doses of the inhibitor would fare on the film as they do there.", "without the inhibitor": "By r²SCAN+rVV10, on Ru(0001) the precursor binds by 4.2 eV and stays, and is assumed to be taken up at every collision, which is an upper limit, as any barrier on its way in is left out. On SiOCH the precursor is taken up by reacting (Ru(chd)(CO)₃ → Ru(chd)(CO)₂* + CO), at under 10^-10 s⁻¹, or at about 10^-9 s⁻¹ if the product of another path (O–H* + Ru(chd)(CO)₃ → O–Ru(CO)₃(chd·H)*), which can fall back, is used up at once. Its calculated uptake is at least tenfold faster on Ru(0001) by all 3 methods."}}}